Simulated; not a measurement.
{"formula": "ZrS2", "space_group": "P6_3/mmc", "property": "phonon spectrum", "method": {"name": "harmonic phonons by finite displacements in r²SCAN+rVV10", "program": "Our DFT code for the forces and phonopy 4.13 for the interpolation, with our own scripts for the force constants and sums", "known_error": "In our tests of r²SCAN, 11 of 136 crystals with a measured structure had an imaginary mode, and in 7 crystals whose lowest mode was at 20i to 73i cm⁻¹, VASP's lay within 9 cm⁻¹ of it."}, "notes": ["The force constants are from frozen waves at 8 distinct wavevectors, on a superlattice that is at least 12 Å across.", "The LO–TO splitting is from Born charges and ε∞ found by perturbation theory in our DFT code with r²SCAN.", "The zone's boundary is listed only where a wave doubles the cell.", "The dispersion's lines are in the reciprocal axes of the conventional cell, and run from Γ up to the wave that doubles the primitive cell. A point with * is interpolated, which is least sure for the lowest branches, and can make a real mode imaginary. At ζ = 0 the longitudinal modes have their shift for that direction.", "A negative frequency is an imaginary one.", "The remaining notes are on the crystal's structure and ground state.", "The gap in r²SCAN+rVV10 is typically 20 to 30% too narrow, by our tests."], "caution": "Some of these results are doubtful; see the notes after them.", "structure": {"cell": {"a": 3.675, "c": 12.84}, "sites": [["Zr", "2a", 0, 0, 0], ["S", "4f", "1/3", "2/3", 0.1122]], "relaxed_in": "r²SCAN+rVV10", "starting_structure": "a calculated one from the Alexandria database"}, "values": {"has_imaginary_modes": true, "most_imaginary_frequency_cm-1": -18, "most_imaginary_at": "Γ", "highest_frequency_cm-1": 355, "optical_frequencies_at_gamma_cm-1": [-18, -18, 47, 161, 161, 165, 165, 253, 253, 254, 254, 315, 323, 332, 355], "frequencies_at_zone_boundary_cm-1": {"A": [-13, -13, -13, -13, 33, 33, 163, 163, 163, 163, 254, 254, 254, 254, 319, 319, 353, 353], "M": [63, 66, 106, 107, 181, 189, 202, 203, 240, 242, 261, 264, 268, 281, 316, 327, 328, 333], "L": [65, 65, 107, 107, 185, 185, 202, 202, 241, 241, 262, 262, 273, 273, 325, 325, 328, 328]}, "dispersion_cm-1": {"(ζ, 0, 0)": {"ζ = 0": [-18, -18, 0, 0, 0, 47, 161, 161, 165, 253, 253, 254, 254, 315, 323, 332, 344, 355], "ζ = 1/8*": [18, 45, 47, 54, 75, 77, 173, 176, 251, 251, 252, 264, 264, 312, 320, 323, 338, 349], "ζ = 1/4*": [41, 63, 79, 81, 138, 141, 200, 201, 241, 241, 258, 263, 292, 306, 310, 316, 328, 351], "ζ = 3/8*": [59, 67, 100, 101, 173, 180, 209, 210, 236, 236, 255, 259, 277, 289, 307, 317, 335, 345], "ζ = 1/2": [63, 66, 106, 107, 181, 189, 202, 203, 240, 242, 261, 264, 268, 281, 316, 327, 328, 333]}, "(ζ, ζ, 0)": {"ζ = 0": [-18, -18, 0, 0, 0, 47, 161, 161, 165, 253, 253, 254, 254, 315, 323, 332, 344, 355], "ζ = 1/6": [45, 59, 96, 98, 153, 157, 208, 211, 242, 244, 253, 255, 297, 305, 312, 315, 324, 340], "ζ = 1/4*": [59, 63, 139, 141, 183, 189, 222, 227, 245, 248, 248, 249, 288, 300, 304, 317, 323, 325], "ζ = 1/3": [60, 62, 177, 177, 181, 181, 240, 240, 243, 244, 245, 245, 295, 295, 307, 307, 319, 319], "ζ = 1/2": [63, 66, 106, 107, 181, 189, 202, 203, 240, 242, 261, 264, 268, 281, 316, 327, 328, 333]}, "(0, 0, ζ)": {"ζ = 0": [-18, -18, 0, 0, 0, 47, 161, 161, 165, 165, 253, 253, 254, 254, 315, 323, 350, 355], "ζ = 1/8*": [-18, -18, -4, -4, 9, 46, 161, 161, 165, 165, 253, 253, 254, 254, 315, 322, 350, 355], "ζ = 1/4*": [-17, -17, -7, -7, 18, 44, 161, 161, 164, 164, 253, 253, 254, 254, 316, 321, 351, 354], "ζ = 3/8*": [-15, -15, -10, -10, 26, 39, 162, 162, 164, 164, 254, 254, 254, 254, 317, 320, 352, 354], "ζ = 1/2": [-13, -13, -13, -13, 33, 33, 163, 163, 163, 163, 254, 254, 254, 254, 319, 319, 353, 353]}}, "density_of_states": {"bin_width_cm-1": 20, "percent_of_modes": [0, 1, 5, 7, 2, 4, 3, 2, 4, 6, 7, 5, 18, 4, 7, 12, 9, 3], "percent_imaginary": 0.1}, "mean_frequency_cm-1": null, "zero_point_energy_meV_per_atom": null, "vibrational_entropy_J_per_K_mol_atoms": null, "isochoric_heat_capacity_J_per_K_mol_atoms": null}, "measured": ["Measured on ZrS2 (1T trigonal, P-3m1): highest zone-centre phonon 334 cm⁻¹ (300 K, micro-Raman spectroscopy).", "Measured on ZrS2 (1T trigonal (phase I), P-3m1): highest zone-centre phonon 332.7 cm⁻¹ (powder, Raman scattering)."], "ground_state": {"method": "r²SCAN+rVV10", "program": "our DFT code", "energy_above_hull_meV_per_atom": 26, "magnetic_order": "none"}, "notes_on_the_results": {"notes": ["There are imaginary modes at 2 of the 8 wavevectors that were calculated. The lowest calculated mode is 18i cm⁻¹ at Γ. It has 57% of its kinetic energy on Zr and 43% on S, and moves the atoms mostly perpendicular to c. So the crystal would probably distort at 0 K, unless zero-point motion prevents it. Heat can make such a structure stable, which harmonic phonons can't show.", "The optical frequencies at Γ are without the shift of the longitudinal modes, which takes none above the highest.", "The sums over the modes don't count as values, since they need every mode to be real. With every imaginary mode taken as a real one of the same size, the sums over the zone give a mean frequency of 218 cm⁻¹, a zero-point energy of 40.6 meV per atom, and at 298 K an entropy of 28.5 and a heat capacity of 22.5 J/(K·mol of atoms).", "The remaining notes are on the crystal's structure and ground state.", "The crystal lies 26 meV per atom above another structure of this formula, in space group P-3m1."]}, "run_times": {"this_property": ["Our DFT code, r²SCAN+rVV10 single point (6 atoms, 432 k-points): 13 s on 4 vCPUs (AMD EPYC).", "Our DFT code, r²SCAN+rVV10 single point, 24 runs: from 9 s (6 atoms, 432 k-points) to 60 s (36 atoms, 72 k-points) on 16 vCPUs (AMD EPYC), summing to 11 min.", "Our DFT code, r²SCAN DFPT permittivity and Born charges with their ground state (6 atoms, 192 k-points, 576-point k-mesh for the density and further k-points of its own for the field's response): 55 s on 4 vCPUs (AMD EPYC).", "phonopy, phonon spectrum and thermal properties from given force constants (6 atoms): 2 s on 4 vCPUs (AMD EPYC).", "phonopy, phonon density of states from given force constants (6 atoms): 2 s on 4 vCPUs (AMD EPYC).", "phonopy, phonon dispersion from given force constants (6 atoms): 1 s on 4 vCPUs (AMD EPYC).", "Together these used 3.1 vCPU-hours."]}}